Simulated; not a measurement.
{"formula": "Sr3Ca2P3", "space_group": "P6_3/mcm", "property": "a calculation that gave no result", "of": {"calculation": "the spins' linear response", "settings": {"transition": "Curie", "functional": "r2SCAN"}}, "method": {"name": "the spins' linear response, for the crystal as relaxed in r²SCAN+rVV10", "program": "dft"}, "notes": ["The remaining notes are on the crystal's structure and ground state.", "r²SCAN+rVV10 can choose the wrong magnetic order, or give one to a crystal that really has none."], "caution": "The crystal's structure or ground state is in some doubt; see the notes after the results.", "structure": {"cell": {"a": 8.629, "c": 6.759}, "sites": [["Sr", "6g", 0.2573, 0, 0.25], ["Ca", "4d", "1/3", "2/3", 0], ["P", "6g", 0.607, 0, 0.25]], "relaxed_in": "r²SCAN+rVV10", "starting_structure": "a calculated one from the Alexandria database"}, "ground_state": {"method": "r²SCAN+rVV10", "program": "dft", "energy_above_hull_meV_per_atom": 34, "magnetic_order": "ferromagnetic", "kind_of_order_is_decided_in_this_method": false}, "notes_on_the_results": {"notes": ["The calculation in r²SCAN gave no ordering temperature. The response couldn't be completed, as happens where a moment dies on the finer mesh or the state is unstable, so there are no values.", "The remaining notes are on the crystal's structure and ground state.", "The magnetic order is undecided, since a rougher run with opposed spins, which are slight within the atomic spheres, ended near or below parallel spins and wasn't followed up.", "In r²SCAN+rVV10, a gap as narrow as this crystal's is often half the real one, or less."]}, "run_times": {"this_calculation": ["r²SCAN single point (16 atoms, 4×4×4 k-mesh, spin-polarised, light settings): 14 s on 4 vCPUs (AMD EPYC).", "r²SCAN single point with exchange couplings, stopped by an error (16 atoms, 80 k-points, spin-polarised): 2.2 min on 16 vCPUs (AMD EPYC).", "Together these used 36 vCPU-minutes."]}}